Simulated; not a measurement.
{"formula": "LiF", "space_group": "Fm-3m", "property": "the electronic and static permittivities, Born charges and optical vibrations at Γ", "method": {"name": "the dielectric response, starting from the crystal as relaxed in PBEsol", "program": "our DFT code", "run_in": "PBEsol", "as_run": ["Our DFT code calculated the response to a field and the vibrations at Γ by perturbation theory in PBEsol, for the relaxed crystal."], "by_quantity": ["birefringence: PBEsol, of the electrons alone, at long wavelengths; in size", "refractive index: PBEsol, of the electrons alone, at long wavelengths"], "in_general": "Perturbation theory gives the electronic permittivity and, except in most magnets, the Born charges. Where it can't take the ground state's functional, another stands in. Harmonic vibrations give the ions' part. Against measurements, r²SCAN's electronic permittivity was typically 5% off (HSE06's 2%), at worst 31% high or 66% low, and the top frequency 3%. Across 120 crystals, r²SCAN's static permittivity was typically 4% off below 20, and 21% above. Our DFT code gives the electrons' response and force constants. A repeat uses VASP. Our own scripts take slopes where runs give only forces or Berry phases, impose symmetry and sum rules, find the modes, and apply Gonze and Lee's formulas."}, "notes": ["Our DFT code calculated the response to a field and the vibrations at Γ by perturbation theory in PBEsol, for the relaxed crystal."], "structure": {"cell": {"a": 4.007}, "sites": [["Li", "4a", 0, 0, 0], ["F", "4b", 0.5, 0.5, 0.5]], "relaxed_in": "PBEsol", "starting_structure": "a measured one from the Crystallography Open Database"}, "values": {"electronic_permittivity": 2.09, "static_permittivity": 9.4, "refractive_index": 1.445, "birefringence": 0, "lowest_optical_vibration_at_Γ_in_cm⁻¹": 300, "highest_vibration_at_Γ_without_the_longitudinal_shift_in_cm⁻¹": 300, "highest_vibration_at_Γ_with_the_longitudinal_shift_in_cm⁻¹": 638}, "notes_on_the_results": {"notes": ["Electronic permittivity ε∞, with the ions held: 2.09. Well below the gap and above the vibrations, the mean gives a refractive index of 1.445.", "Born charges in e, as means over directions: Li +1.05, F −1.05.", "Static permittivity, with the ions free and the cell held: 9.43. The ions' part comes from the vibration at 300 cm⁻¹, whose kinetic energy is 73% Li and 27% F.", "Optical vibrations at Γ, without the longitudinal shift, in cm⁻¹: 300* (×3). Those marked * are infrared-active. With the field that a long polar wave brings, the highest frequency in any direction is 638 cm⁻¹."]}, "run_times": {"this_calculation": ["Our DFT code, PBEsol DFPT Γ-point phonons, permittivity and Born charges with their ground state (2 atoms, 8×8×8 k-mesh): 2 s on 4 vCPUs (Intel Xeon)."]}}